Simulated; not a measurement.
{"formula": "La8Ru3Rh2", "space_group": "C2/m", "property": "orbital make-up of the electronic states", "method": {"name": "r²SCAN, with Löwdin's projections of the states", "program": "our DFT code", "known_error": "In our tests on 61 crystals, our DFT code and VASP agreed within 0.05 eV on a centre and 1 point on a share nine times in ten, but another choice of orbitals often changes a share by 10 to 60% of itself, and typically moves a centre by 0.1 eV, or by 0.3 for an early metal's d and 0.7 for a metal's p."}, "notes": ["Our DFT code projects the states on free atoms' orbitals, made orthogonal by Löwdin's method, and our own script averages over energy, so counts and shares are approximate.", "A shell's centre is the mean energy of the middle 80% of its filled states, over all its element's atoms, and its marks are the means around their 10% and 90% points. Its count includes its share of the bonds, so a formally empty shell has one too.", "Energies are from the Fermi level, and states are counted down to −12 eV, or −17 for La 5d. A shell may have gaps between its marks, so its centre is a mean and needn't be a level. Weight in a distant band can pull a mark far out, and the centre too.", "Densities of states are of both spins, and are converged to about 5%, except beside narrow peaks and in dips. Those at the Fermi level are averaged over about 0.1 eV, so beside a steep edge they take in its tail.", "The rest of the states lies in shells that aren't named, such as most elements' outer s, or in no orbital, as between the atoms. Most metals' empty p shells aren't projected on, so their neighbours' counts and shares take in part of that weight.", "The d shell of La is wide enough to take in part of the neighbours' states, so its weight in the filled states and at the Fermi level can be too high.", "The f shell of La is empty in the free atom, so its count is mixed in from other states, and its weight in the filled states and at the Fermi level depends much on the projection."], "caution": "The crystal's structure or ground state is in some doubt; see the notes after the results.", "values": {"filled_shells": {"La 5d": {"electrons_per_atom": 2.0, "centre_eV": -1.87, "lower_mark_eV": -3.1, "upper_mark_eV": -0.5}, "La 4f": {"electrons_per_atom": 0.2, "centre_eV": -1.8, "lower_mark_eV": -2.8, "upper_mark_eV": -0.7}, "Ru 4d": {"electrons_per_atom": 7.5, "centre_eV": -1.87, "lower_mark_eV": -2.8, "upper_mark_eV": -1.2}, "Rh 4d": {"electrons_per_atom": 8.4, "centre_eV": -2.57, "lower_mark_eV": -3.2, "upper_mark_eV": -1.6}}, "states_at_the_fermi_level_per_eV_per_atom": 0.33, "mean_states_per_eV_per_atom_in_ranges_from_the_fermi_level": {"−1.5 to 0 eV": 0.92, "−0.3 to 0 eV": 0.33, "0 to 0.3 eV": 0.58, "0 to 1.5 eV": 1.07}, "shares_at_the_fermi_level_percent": {"La 5d": 60, "Ru 4d": 10, "La 4f": 6, "Rh 4d": 3, "the rest": 21}, "states_at_the_fermi_level_per_eV_per_atom_of_its_element": {"La 5d": 0.32, "La 4f": 0.029, "Ru 4d": 0.14, "Rh 4d": 0.073}}, "structure": {"cell": {"a": 12.928, "b": 8.477, "c": 7.107, "beta": 90.49}, "sites": [["La", "4i", 0.1122, 0, 0.3303], ["La", "4i", 0.3836, 0, 0.6589], ["La", "8j", 0.1271, 0.2482, 0.8334], ["Ru", "2a", 0, 0, 0], ["Ru", "4h", 0, 0.2673, 0.5], ["Rh", "4i", 0.2453, 0, 0.9941]], "relaxed_in": "r²SCAN", "starting_structure": "a calculated one from the Alexandria database"}, "ground_state": {"method": "r²SCAN", "program": "our DFT code", "energy_above_hull_meV_per_atom": 49, "magnetic_order": "none"}, "notes_on_the_results": {"notes": ["Within 1.5 eV of the Fermi level the density of states, per eV and atom and averaged over about 0.1 eV, is highest (2.28) at −1.45 eV. Within 1.5 eV of the Fermi level it is lowest (0.28) at −0.05 eV.", "The remaining notes are on the crystal's structure and ground state.", "Started from a learned potential's guess instead, DFT relaxes the crystal into another form, with space group C2/m and 29.69 Å³ per atom, which is 9 meV per atom lower, and which the energy above the hull doesn't count."]}, "run_times": {"this_property": ["Our DFT code, r²SCAN single point with density of states (13 atoms, 5×5×5 k-mesh, 10×10×10 k-mesh for the density of states): 94 s on 16 vCPUs (AMD EPYC)."]}}